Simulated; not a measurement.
{"formula": "C11H14BrNO3S", "space_group": "P-1", "property": "spin–orbit splittings at the band edges", "method": {"name": "r²SCAN with spin–orbit coupling", "program": "dft", "known_error": "In our tests on 11 semiconductors with no atom heavier than tellurium, r²SCAN's split-off energies were typically 5% under the measured ones (in Carrier and Wei, arXiv:cond-mat/0403409), while its gaps are usually too narrow, and its spin splittings have had only one test against measurement (Sakano et al., arXiv:1205.3005)."}, "notes": ["The bands, and so the gap, were made self-consistent with spin–orbit coupling, with no atom moved.", "The crystal has an inversion, which with time reversal keeps every level twofold, so no band's spins are split.", "Coordinates of k are in the reciprocal axes of the conventional cell.", "The remaining notes are on the crystal's structure and ground state.", "In a crystal of molecules, the gap in r²SCAN+rVV10 was typically 35 to 45% narrower than by G₀W₀ in our tests."], "values": {"r²SCAN_gap_without_the_coupling_eV": 3.93, "r²SCAN_gap_with_the_coupling_eV": 3.92, "valence_top_at": "zone-boundary point k = (0.5, −0.5, 0)", "conduction_bottom_at": "zone-boundary point k = (0.5, 0, 0.5)", "valence_spin_splitting_meV": 0, "valence_spin_splitting_coefficient_α_eV_Å": 0, "conduction_spin_splitting_meV": 0, "conduction_spin_splitting_coefficient_α_eV_Å": 0}, "structure": {"cell": {"a": 5.792, "b": 10.788, "c": 10.788, "alpha": 67.94, "beta": 79.37, "gamma": 87.62}, "sites": [["C", "2i", 0.0023, 0.2049, 0.1658], ["C", "2i", 0.0132, 0.594, 0.7895], ["C", "2i", 0.0921, 0.2854, 0.221], ["C", "2i", 0.1525, 0.1705, 0.5964], ["C", "2i", 0.1921, 0.7539, 0.8966], ["C", "2i", 0.2079, 0.5518, 0.8514], ["C", "2i", 0.2993, 0.634, 0.9046], ["C", "2i", 0.4227, 0.7961, 0.5109], ["C", "2i", 0.4038, 0.1759, 0.6219], ["C", "2i", 0.4305, 0.285, 0.6774], ["C", "2i", 0.4522, 0.0397, 0.7245], ["H", "2i", 0.0199, 0.1529, 0.6879], ["H", "2i", 0.0865, 0.1119, 0.1718], ["H", "2i", 0.119, 0.2669, 0.5204], ["H", "2i", 0.1323, 0.0928, 0.5568], ["H", "2i", 0.2423, 0.2532, 0.2705], ["H", "2i", 0.191, 0.068, 0.8752], ["H", "2i", 0.2421, 0.7937, 0.4963], ["H", "2i", 0.2871, 0.4573, 0.858], ["H", "2i", 0.3001, 0.2743, 0.768], ["H", "2i", 0.4528, 0.6064, 0.9519], ["H", "2i", 0.4089, 0.3827, 0.5995], ["H", "2i", 0.3955, 0.7172, 0.2965], ["H", "2i", 0.4397, 0.8714, 0.5537], ["H", "2i", 0.459, 0.6986, 0.5841], ["O", "2i", 0.1167, 0.8647, 0.079], ["O", "2i", 0.4089, 0.0386, 0.3016], ["O", "2i", 0.5235, 0.8084, 0.003], ["N", "2i", 0.3173, 0.0066, 0.8538], ["S", "2i", 0.2977, 0.8539, 0.9721], ["Br", "2i", 0.117, 0.5166, 0.283]], "relaxed_in": "r²SCAN+rVV10", "starting_structure": "a measured one from the Crystallography Open Database"}, "ground_state": {"method": "r²SCAN+rVV10", "program": "dft", "energy_above_hull_meV_per_atom": 221, "magnetic_order": "none"}, "notes_on_the_results": {"notes": ["Without the coupling, neither edge is a threefold level that lies clear of the other bands, so no split-off energy is given.", "The remaining notes are on the crystal's structure and ground state.", "Its volume ends 8% smaller than in the measured structure from which it began. The calculation leaves out thermal and zero-point expansion."]}, "run_times": {"this_property": ["r²SCAN single point, 2 runs (62 atoms): 12 s (16 k-points) and 29 s (72 k-points) on 16 vCPUs (Intel Xeon).", "r²SCAN single point with band energies, 3 runs (62 atoms, 16 k-points): from 7 s (bands at 15 k-points) to 37 s (bands at 82 k-points) on 16 vCPUs, summing to 76 s.", "r²SCAN+SOC single point with band energies (62 atoms, 16 k-points, with a search for the band edges over many further k-points): 59 s on 16 vCPUs (Intel Xeon).", "Together these used 47 vCPU-minutes."]}}